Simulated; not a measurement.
{"formula": "AgIn3Sn2Se8", "space_group": "R3m", "property": "orbital make-up of the electronic states", "method": {"name": "r²SCAN+rVV10, with Löwdin's projections of the states", "program": "our DFT code", "known_error": "In our tests on 61 crystals, our DFT code and VASP agreed within 0.05 eV on a centre and 1 point on a share nine times in ten, but another choice of orbitals often changes a share by 10 to 60% of itself, and typically moves a centre by 0.1 eV, or by 0.3 for an early metal's d and 0.7 for a metal's p."}, "notes": ["Our DFT code projects the states on free atoms' orbitals, made orthogonal by Löwdin's method, and our own script averages over energy, so counts and shares are approximate.", "A shell's centre is the mean energy of the middle 80% of its filled states, over all its element's atoms, and its marks are the means around their 10% and 90% points. Its count includes its share of the bonds, so a formally empty shell has one too.", "Energies are from the Fermi level, and states are counted down to −12 eV, or −17 for In 5s, In 5p, Sn 5s, Sn 5p and Se 4p. A shell may have gaps between its marks, so its centre is a mean and needn't be a level. Weight in a distant band can pull a mark far out, and the centre too.", "Densities of states are of both spins, and are converged to about 5%, except beside narrow peaks and in dips. Those at the Fermi level are averaged over about 0.1 eV, so beside a steep edge they take in its tail.", "The rest of the states lies in shells that aren't named, such as most elements' outer s, or in no orbital, as between the atoms. Most metals' empty p shells aren't projected on, so their neighbours' counts and shares take in part of that weight.", "These states are calculated without spin–orbit coupling, which would split In 5p, Se 4p and Sn 5p."], "values": {"filled_shells": {"Ag 4d": {"electrons_per_atom": 9.8, "centre_eV": -4.1, "lower_mark_eV": -5.0, "upper_mark_eV": -2.3}, "In 5s": {"electrons_per_atom": 1.0, "centre_eV": -6.7, "lower_mark_eV": -12.3, "upper_mark_eV": -4.3}, "In 5p": {"electrons_per_atom": 1.6, "centre_eV": null, "lower_mark_eV": null, "upper_mark_eV": -2.5}, "Sn 5s": {"electrons_per_atom": 1.6, "centre_eV": -7.16, "lower_mark_eV": -11.8, "upper_mark_eV": -1.0}, "Sn 5p": {"electrons_per_atom": 1.9, "centre_eV": null, "lower_mark_eV": null, "upper_mark_eV": -2.1}, "Se 4p": {"electrons_per_atom": 4.5, "centre_eV": -3.39, "lower_mark_eV": -6.3, "upper_mark_eV": -1.5}}, "states_at_the_fermi_level_per_eV_per_atom": 0.18, "mean_states_per_eV_per_atom_in_ranges_from_the_fermi_level": {"−1.5 to 0 eV": 0.23, "−0.3 to 0 eV": 0.17, "0 to 0.3 eV": 0.19, "0 to 1.5 eV": 0.31}, "shares_at_the_fermi_level_percent": {"Se 4p": 55, "Sn 5s": 25, "Sn 5p": 8, "In 5s": 3, "In 5p": 2, "Ag 4d": 1, "the rest": 7}, "states_at_the_fermi_level_per_eV_per_atom_of_its_element": {"Ag 4d": 0.02, "In 5s": 0.021, "In 5p": 0.014, "Sn 5s": 0.32, "Sn 5p": 0.1, "Se 4p": 0.17}}, "structure": {"cell": {"a": 8.242, "c": 19.269}, "sites": [["Ag", "3a", 0, 0, 0], ["In", "9b", 0.1609, 0.8391, 0.2132], ["Sn", "3a", 0, 0, 0.3726], ["Sn", "3a", 0, 0, 0.7639], ["Se", "3a", 0, 0, 0.1359], ["Se", "3a", 0, 0, 0.6221], ["Se", "9b", 0.149, 0.851, 0.4639], ["Se", "9b", 0.1756, 0.8244, 0.9586]], "relaxed_in": "r²SCAN+rVV10", "starting_structure": "a calculated one from the Alexandria database"}, "ground_state": {"method": "r²SCAN+rVV10", "program": "our DFT code", "energy_above_hull_meV_per_atom": 52, "magnetic_order": "none"}, "notes_on_the_results": {"notes": ["Part of In 5p lies far down, among the s bands, which pull its lower mark down to −14.1 eV, and can pull its centre too, which comes out at −6.50 eV, so neither is given as a value.", "Part of Sn 5p lies far down, among the s bands, which pull its lower mark down to −13.7 eV, and can pull its centre too, which comes out at −5.37 eV, so neither is given as a value.", "Within 1.5 eV of the Fermi level the density of states, per eV and atom and averaged over about 0.1 eV, is highest (0.61) at +1.40 eV. Within 1.5 eV of the Fermi level it is lowest (0.077) at −0.85 eV."]}, "run_times": {"this_property": ["Our DFT code, r²SCAN+rVV10 single point with density of states (14 atoms, 6×6×6 k-mesh, 10×10×10 k-mesh for the density of states): 90 s on 16 vCPUs (AMD EPYC)."]}}